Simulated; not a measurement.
{"formula": "BaSrPdSi", "space_group": "R3m", "property": "electric field gradients and quadrupole couplings", "method": {"name": "r²SCAN+rVV10", "program": "our DFT code", "known_error": "In our tests on 74 crystals, 83 quadrupole couplings of various elements lay typically 10% from the measured ones, and within 25% four times in five, though small ones can be far off."}, "notes": ["The gradients are for atoms at rest. Vzz is the tensor's principal value of largest size. A coupling is the size of eQVzz/h, for the isotope's tabulated quadrupole moment Q (Stone, IAEA, INDC(NDS)-0833, 2021).", "The gradient at Pd is what is left of large parts that cancel. In our repeats of gradients over 0.3 × 10²¹ V/m² that passed our other checks, our DFT code's and VASP's sizes differed by over a quarter at 3 of 36 sites of Pd and 12 of 55 of Pt."], "caution": "Some of these results are doubtful; see the notes after them.", "values": {"sites": {"Ba": {"Vzz_1e21_V_per_m2": -7.21, "asymmetry": 0.0, "Vzz_axis": "along c", "isotope": "137Ba", "quadrupole_coupling_size_MHz": 41.1, "highest_NQR_line_MHz": 20.6}, "Sr": {"Vzz_1e21_V_per_m2": 0.09, "asymmetry": 0.0, "isotope": "87Sr", "quadrupole_coupling_size_MHz": 0.68, "highest_NQR_line_MHz": 0.113}, "Pd": {"Vzz_1e21_V_per_m2": 11.3, "asymmetry": 0.0, "isotope": "105Pd", "quadrupole_coupling_size_MHz": 180, "highest_NQR_line_MHz": 54.0}, "Si": {"Vzz_1e21_V_per_m2": -0.63, "asymmetry": 0.0}}}, "structure": {"cell": {"a": 4.346, "c": 25.547}, "sites": [["Ba", "3a", 0, 0, 0], ["Sr", "3a", 0, 0, 0.1636], ["Pd", "3a", 0, 0, 0.4189], ["Si", "3a", 0, 0, 0.752]], "relaxed_in": "r²SCAN+rVV10", "starting_structure": "a calculated one from the Alexandria database"}, "ground_state": {"method": "r²SCAN+rVV10", "program": "our DFT code", "energy_above_hull_meV_per_atom": 56, "magnetic_order": "none"}, "notes_on_the_results": {"notes": ["At Sr, Pd and Si, a coarser mesh of k-points may change the gradient by up to a quarter, or by 0.04 × 10²¹ V/m² where it is small."]}, "run_times": {"this_property": ["Our DFT code, r²SCAN+rVV10 single point with electric field gradients, 2 runs (4 atoms): 13 s (3,200 k-points) and 24 s (8,788 k-points) on 16 vCPUs (AMD EPYC)."]}}